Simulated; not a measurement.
{"formula": "MgHfPt4Zn2", "space_group": "P4/mmm", "property": "orbital make-up of the electronic states", "method": {"name": "r²SCAN, with Löwdin's projections of the states", "program": "our DFT code", "known_error": "In our tests on 61 crystals, our DFT code and VASP agreed within 0.05 eV on a centre and 1 point on a share nine times in ten, but another choice of orbitals often changes a share by 10 to 60% of itself, and typically moves a centre by 0.1 eV, or by 0.3 for an early metal's d and 0.7 for a metal's p."}, "notes": ["Our DFT code projects the states on free atoms' orbitals, made orthogonal by Löwdin's method, and our own script averages over energy, so counts and shares are approximate.", "A shell's centre is the mean energy of the middle 80% of its filled states, over all its element's atoms, and its marks are the means around their 10% and 90% points. Its count includes its share of the bonds, so a formally empty shell has one too.", "In our tests against measurement (in arXiv:1505.05245 and arXiv:2007.11150), r²SCAN put the d states of Zn and Cd 1.6 to 3.2 eV too high.", "Energies are from the Fermi level, and states are counted down to −12 eV, or −17 for Hf 5d and Zn 3d. A shell may have gaps between its marks, so its centre is a mean and needn't be a level. Weight in a distant band can pull a mark far out, and the centre too.", "Densities of states are of both spins, and are converged to about 5%, except beside narrow peaks and in dips. Those at the Fermi level are averaged over about 0.1 eV, so beside a steep edge they take in its tail.", "These states are calculated without spin–orbit coupling, which would split Hf 5d and Pt 5d."], "caution": "Some of these results are doubtful; see the notes after them.", "values": {"filled_shells": {"Hf 5d": {"electrons_per_atom": 3.1, "centre_eV": -3.72, "lower_mark_eV": -6.7, "upper_mark_eV": -0.7}, "Pt 5d": {"electrons_per_atom": 9.2, "centre_eV": -3.64, "lower_mark_eV": -5.6, "upper_mark_eV": -2.0}, "Zn 3d": {"electrons_per_atom": 10.0, "centre_eV": -7.52, "lower_mark_eV": -7.8, "upper_mark_eV": -6.6}}, "states_at_the_fermi_level_per_eV_per_atom": 0.28, "mean_states_per_eV_per_atom_in_ranges_from_the_fermi_level": {"−1.5 to 0 eV": 0.33, "−0.3 to 0 eV": 0.3, "0 to 0.3 eV": 0.28, "0 to 1.5 eV": 0.35}, "shares_at_the_fermi_level_percent": {"Pt 5d": 29, "Hf 5d": 24, "the rest": 47}, "states_at_the_fermi_level_per_eV_per_atom_of_its_element": {"Hf 5d": 0.54, "Pt 5d": 0.16, "Zn 3d": 0.005}}, "structure": {"cell": {"a": 4.634, "c": 5.796}, "sites": [["Mg", "1a", 0, 0, 0], ["Hf", "1d", 0.5, 0.5, 0.5], ["Pt", "4i", 0, 0.5, 0.2445], ["Zn", "1b", 0, 0, 0.5], ["Zn", "1c", 0.5, 0.5, 0]], "relaxed_in": "r²SCAN", "starting_structure": "a calculated one from the Open Quantum Materials Database"}, "ground_state": {"method": "r²SCAN", "program": "our DFT code", "energy_above_hull_meV_per_atom": 25, "magnetic_order": "none"}, "notes_on_the_results": {"notes": ["Within 1.5 eV of the Fermi level the density of states, per eV and atom and averaged over about 0.1 eV, is highest (0.55) at +1.05 eV. Within 1.5 eV of the Fermi level it is lowest (0.27) at +0.35 eV.", "The rest of the states lies in shells that aren't named, such as most elements' outer s, or in no orbital, as between the atoms. At the Fermi level it is so large that the named shells are a poor description. Most metals' empty p shells aren't projected on, so their neighbours' counts and shares take in part of that weight."]}, "run_times": {"this_property": ["Our DFT code, r²SCAN single point with density of states (8 atoms, 384 k-points, 2,352-point k-mesh for the density of states): 16 s on 16 vCPUs (AMD EPYC)."]}}